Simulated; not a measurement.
{"material": "amorphous SiO₂/largely crystalline HfO₂ with an oxide layer of 75% Ba and 25% V", "family": "dipole layers between amorphous silica and largely crystalline hafnia", "design": {"dopant": "V", "codopant": "Ba", "share": 75}, "added_cations_1e14_per_cm2": {"Ba": 5.44, "V": 1.81}, "method": "Learned potentials made this structure. NEP89 quenched the two films, and PET-MAD relaxed them, and then, with every mass set to 25 u, melted the middle of the stack at 5000 K, held it at 3200 K for 4.5 ps, cooled it to 1400 K in 9 ps and then to 100 K, and relaxed it. r²SCAN at 500 eV (PAW, Γ point, dipole correction) then relaxed it for up to 12 steps, towards 0.12 eV/Å. Atoms tagged 0 stayed where the potentials put them, and those tagged 2 moved as one body. The undoped stacks' and crystalline oxides' values were calculated beforehand in the DFT code, with the same PAW files. A threshold shift is the vacuum step of a blank, which is the same stack with a layer of HfO₂, less this stack's.", "check_against_measurements": "This method missed its check: for six elements, differences between mean shifts were 0.32 V off, where 0.25 was allowed and predicting no change gives 0.44. That supports a large change's direction, and not its size. The other quantities are unchecked. No measured shift was compared for Ba. No measured shift was compared for V.", "limits": "There is no silicon channel, gate metal or fixed charge, and the layer was put at the interface by hand. The potentials have no explicit long-range electrostatics. PET-MAD's energies favour large dipoles more than r²SCAN's do, so it probably exaggerates differences between layers. The slab's free faces can set its gap. The melt's height is fixed by an assumed volume for each oxide, which the added thickness mostly repeats.", "note": "This is one small glass. Its step scatters from glass to glass by 0.6 to 1.2 V, depending on the layer, so only the mean of many is a prediction. A state's shares are as the DFT code divides it among the atoms, and another division would give other shares.", "zero_of_the_shifts": "The blank only adds HfO₂ to HfO₂, which should shift nothing, yet its vacuum step lies 0.26 ± 0.05 V from that of the stack with no layer, for an unknown cause. So the zero of these shifts is unsure by about that much, and those from the blank were mostly more negative than the measured ones.", "threshold_shift_of_all_cells_V": {"mean": -1.229, "standard_error": 0.091, "cells": 128, "mean_from_the_stack_with_no_layer": -0.965}, "r2SCAN": {"vacuum_step_hafnia_less_silica_eV": -0.816, "slab_gap_eV": 2.261, "highest_filled_state_shares": {"O": 0.93, "Si": 0.02, "Hf": 0.01, "Ba": 0.02, "V": 0.01}, "lowest_empty_state_shares": {"O": 0.28, "Si": 0.01, "Hf": 0.0, "Ba": 0.01, "V": 0.7}, "threshold_shift_V": 0.082, "largest_force_left_eV_per_angstrom": 0.37, "dopants": {"Ba": {"effective_coordination_number": 5.15, "oxygen_bond_angstrom": 2.67, "share_of_its_oxygens_on_Si": 0.37, "share_of_its_oxygens_on_Hf": 0.63}, "V": {"effective_coordination_number": 3.89, "oxygen_bond_angstrom": 1.728, "share_of_its_oxygens_on_Si": 0.56, "share_of_its_oxygens_on_Hf": 0.11}}, "Si_O_Si_bridges": 43, "oxygens_on_one_Si": 10, "O_O_bonds": 0}, "structure_from_the_learned_potentials": {"cell_angstrom": [10.5, 10.5, 30.0], "elements": "O O Si O O O O O O O Si O O O Si Si O O Si Si O O Si Si O O Si O Si Si O Si Si Si Si Si O Si Si O Si O Si O O O O O Si O O O O O O Si O O O O O O O Si O O Si O O O O O O Hf Hf Hf O O O Hf O O O O O Hf O O O Hf Hf Hf O O O Hf O O O O O Hf O O O O O O O Hf O O O O Hf O Hf O O Hf Hf O O O Hf O O O O O Hf O Hf Hf Hf Hf O Hf O O O Hf O Hf Ba O Ba V O O Ba Ba O O O O Ba O O O Ba V O", "tags": "1010001011010010111101101000001110001111111110101111000010000010000101112211222121112211111212222121121221212212111112122111222222211112111222211111111111111111111", "positions_angstrom": [[8.551, 8.737, 10.114], [10.096, 2.97, 6.148], [2.054, 10.452, 11.153], [10.276, 7.886, 8.271], [8.275, 9.634, 7.628], [0.673, 5.413, 7.39], [8.501, 5.119, 10.336], [6.567, 9.819, 5.483], [1.309, 6.273, 9.722], [1.029, 0.56, 12.24], [7.968, 6.648, 6.497], [6.409, 6.055, 13.592], [10.433, 0.871, 7.693], [6.603, 4.826, 8.489], [6.262, 6.949, 12.27], [10.237, 1.318, 6.138], [6.213, 3.652, 10.668], [3.083, 9.767, 14.572], [8.811, 3.014, 12.843], [1.982, 5.175, 10.656], [8.426, 7.992, 5.641], [5.283, 1.66, 12.161], [3.135, 2.897, 15.885], [3.906, 7.888, 8.047], [2.841, 6.291, 11.543], [9.047, 0.356, 5.514], [1.273, 0.52, 8.524], [5.052, 3.951, 6.667], [8.095, 9.594, 6.015], [8.754, 8.41, 8.58], [1.946, 1.784, 15.43], [3.562, 7.772, 11.204], [3.095, 2.403, 9.743], [2.573, 0.771, 5.984], [4.541, 2.48, 7.118], [5.128, 10.182, 6.148], [3.124, 1.125, 10.788], [10.165, 0.295, 13.063], [8.825, 8.488, 11.701], [10.004, 7.54, 12.107], [6.893, 4.968, 10.057], [4.858, 7.826, 12.185], [5.813, 3.123, 12.152], [2.962, 3.933, 10.323], [4.78, 4.194, 12.846], [2.347, 10.496, 7.419], [3.061, 4.168, 14.887], [4.578, 6.407, 7.898], [9.662, 3.996, 10.2], [0.555, 4.433, 11.046], [6.27, 6.253, 10.808], [9.212, 2.827, 11.253], [7.896, 7.128, 8.066], [5.435, 1.147, 6.83], [3.135, 2.264, 6.322], [9.962, 4.317, 7.11], [7.358, 8.146, 12.349], [4.354, 2.448, 8.725], [2.32, 7.533, 7.808], [6.473, 6.124, 6.14], [8.878, 5.3, 6.387], [1.109, 0.936, 5.303], [3.983, 8.159, 9.671], [0.96, 6.769, 8.284], [9.624, 3.639, 8.557], [4.681, 8.892, 7.033], [5.628, 5.337, 7.291], [1.714, 2.045, 8.969], [3.78, 10.468, 5.224], [2.686, 9.065, 11.704], [0.172, 10.126, 14.469], [1.189, 10.073, 9.811], [5.796, 5.681, 22.765], [7.05, 2.179, 24.347], [6.274, 1.589, 16.689], [5.917, 2.006, 20.581], [8.519, 5.683, 22.952], [5.796, 2.179, 22.765], [5.758, 0.43, 24.721], [3.286, 7.151, 19.169], [5.757, 7.436, 24.721], [5.206, 2.326, 18.673], [4.616, 0.474, 21.121], [2.448, 5.35, 19.93], [0.504, 3.931, 24.713], [9.635, 7.431, 23.24], [10.152, 2.158, 18.943], [9.88, 7.388, 21.196], [7.605, 5.011, 20.12], [5.61, 9.097, 20.596], [7.746, 4.803, 15.313], [7.053, 9.178, 24.347], [9.697, 9.426, 18.98], [3.271, 2.182, 22.961], [5.799, 9.176, 22.763], [9.633, 3.931, 23.239], [0.504, 0.43, 24.714], [10.217, 5.547, 18.883], [8.52, 9.18, 22.953], [4.906, 3.858, 20.957], [8.383, 4.215, 17.194], [4.383, 7.434, 23.251], [1.607, 0.177, 20.378], [8.2, 7.429, 24.77], [2.945, 3.931, 24.773], [6.902, 7.66, 20.356], [5.757, 3.933, 24.722], [4.849, 5.723, 18.942], [8.198, 3.931, 24.765], [1.796, 9.18, 24.346], [10.212, 3.942, 21.011], [0.503, 7.431, 24.714], [4.504, 8.816, 18.918], [4.485, 2.076, 15.813], [6.018, 5.92, 20.632], [2.822, 3.364, 17.398], [0.767, 2.02, 20.656], [0.547, 5.675, 22.757], [7.783, 2.427, 20.021], [1.797, 5.679, 24.345], [7.052, 5.681, 24.346], [4.407, 7.393, 21.153], [8.056, 0.944, 17.46], [5.917, 10.3, 16.028], [9.634, 0.432, 23.241], [3.268, 9.184, 22.961], [2.944, 0.432, 24.776], [3.269, 5.683, 22.959], [0.543, 2.179, 22.759], [8.2, 0.43, 24.768], [4.385, 0.432, 23.252], [9.705, 0.495, 21.154], [8.898, 4.008, 19.12], [0.291, 9.19, 20.627], [8.621, 0.623, 19.291], [4.385, 3.934, 23.25], [2.731, 7.181, 17.339], [3.714, 3.929, 19.149], [1.502, 7.762, 19.871], [0.546, 9.176, 22.759], [8.517, 2.18, 22.952], [1.798, 2.181, 24.345], [2.943, 7.431, 24.774], [0.592, 5.843, 20.603], [5.038, 7.866, 16.371], [2.499, 2.652, 20.041], [5.582, 10.264, 13.474], [1.784, 10.499, 15.229], [1.544, 9.9, 16.739], [8.952, 6.333, 15.49], [9.823, 2.184, 16.192], [10.48, 7.58, 17.321], [7.233, 3.232, 12.957], [3.825, 6.555, 14.318], [7.317, 2.672, 15.459], [9.324, 4.168, 13.872], [3.189, 0.505, 18.506], [9.024, 10.006, 12.293], [5.662, 5.098, 15.734], [9.45, 1.668, 13.526], [0.482, 6.154, 13.797], [4.574, 5.113, 14.367], [6.833, 0.092, 19.986]]}, "structure_after_r2SCAN": {"cell_angstrom": [10.5, 10.5, 30.0], "elements": "O O Si O O O O O O O Si O O O Si Si O O Si Si O O Si Si O O Si O Si Si O Si Si Si Si Si O Si Si O Si O Si O O O O O Si O O O O O O Si O O O O O O O Si O O Si O O O O O O Hf Hf Hf O O O Hf O O O O O Hf O O O Hf Hf Hf O O O Hf O O O O O Hf O O O O O O O Hf O O O O Hf O Hf O O Hf Hf O O O Hf O O O O O Hf O Hf Hf Hf Hf O Hf O O O Hf O Hf Ba O Ba V O O Ba Ba O O O O Ba O O O Ba V O", "tags": "1010001011010010111101101000001110001111111110101111000010000010000101112211222121112211111212222121121221212212111112122111222222211112111222211111111111111111111", "positions_angstrom": [[8.596, 8.814, 10.106], [10.096, 2.97, 6.148], [2.081, 10.363, 11.076], [10.276, 7.886, 8.271], [8.275, 9.634, 7.628], [0.673, 5.413, 7.39], [8.547, 5.127, 10.321], [6.567, 9.819, 5.483], [1.372, 6.218, 9.692], [1.161, 0.596, 12.173], [7.968, 6.648, 6.497], [6.468, 6.123, 13.499], [10.433, 0.871, 7.693], [6.603, 4.826, 8.489], [6.267, 7.018, 12.207], [10.237, 1.318, 6.138], [6.396, 3.638, 10.756], [3.473, 9.607, 14.708], [8.828, 2.805, 12.896], [2.017, 5.127, 10.654], [8.426, 7.992, 5.641], [5.059, 1.618, 12.047], [3.631, 2.602, 16.128], [3.906, 7.888, 8.047], [2.89, 6.233, 11.535], [9.047, 0.356, 5.514], [1.273, 0.52, 8.524], [5.052, 3.951, 6.667], [8.095, 9.594, 6.015], [8.754, 8.41, 8.58], [2.367, 1.636, 15.525], [3.565, 7.737, 11.198], [3.111, 2.339, 9.749], [2.573, 0.771, 5.984], [4.541, 2.48, 7.118], [5.128, 10.182, 6.148], [3.187, 0.943, 10.608], [10.409, 0.241, 13.116], [8.856, 8.491, 11.685], [9.92, 7.396, 12.029], [6.937, 4.978, 10.061], [4.852, 7.862, 12.17], [5.87, 2.953, 12.134], [2.98, 3.851, 10.385], [5.012, 4.117, 12.913], [2.347, 10.496, 7.419], [3.792, 3.895, 15.207], [4.578, 6.407, 7.898], [9.676, 3.969, 10.221], [0.574, 4.417, 11.048], [6.294, 6.294, 10.746], [9.236, 2.81, 11.293], [7.896, 7.128, 8.066], [5.435, 1.147, 6.83], [3.135, 2.264, 6.322], [9.962, 4.317, 7.11], [7.345, 8.25, 12.28], [4.354, 2.448, 8.725], [2.32, 7.533, 7.808], [6.473, 6.124, 6.14], [8.878, 5.3, 6.387], [1.109, 0.936, 5.303], [3.988, 8.154, 9.669], [0.96, 6.769, 8.284], [9.624, 3.639, 8.557], [4.681, 8.892, 7.033], [5.628, 5.337, 7.291], [1.705, 2.045, 8.98], [3.78, 10.468, 5.224], [2.593, 8.956, 11.682], [0.551, 10.07, 14.466], [1.15, 10.026, 9.77], [6.238, 5.251, 23.07], [7.492, 1.749, 24.652], [6.694, 1.207, 16.964], [6.358, 1.574, 20.875], [8.961, 5.253, 23.257], [6.238, 1.75, 23.069], [6.2, 0.0, 25.026], [3.762, 6.765, 19.455], [6.199, 7.006, 25.026], [5.648, 1.882, 18.946], [5.064, 0.049, 21.425], [2.893, 4.947, 20.182], [0.946, 3.502, 25.018], [10.077, 7.002, 23.544], [10.601, 1.709, 19.228], [10.331, 6.967, 21.498], [7.998, 4.569, 20.363], [6.054, 8.685, 20.903], [8.173, 4.436, 15.765], [7.495, 8.748, 24.652], [10.161, 9.013, 19.258], [3.713, 1.752, 23.266], [6.241, 8.747, 23.068], [10.075, 3.502, 23.544], [0.946, 0.001, 25.019], [10.662, 5.136, 19.216], [8.962, 8.751, 23.258], [5.332, 3.419, 21.244], [8.92, 3.756, 17.524], [4.825, 7.004, 23.556], [2.05, -0.248, 20.675], [8.642, 7.0, 25.074], [3.387, 3.502, 25.078], [7.342, 7.228, 20.717], [6.199, 3.504, 25.027], [5.285, 5.31, 19.229], [8.64, 3.502, 25.07], [2.238, 8.75, 24.651], [10.651, 3.516, 21.312], [0.945, 7.001, 25.019], [4.975, 8.437, 19.204], [4.871, 1.611, 16.114], [6.441, 5.498, 20.936], [3.282, 3.009, 17.656], [1.204, 1.578, 20.959], [0.989, 5.246, 23.062], [8.238, 1.987, 20.355], [2.239, 5.249, 24.65], [7.494, 5.252, 24.651], [4.829, 6.981, 21.441], [8.462, 0.562, 17.754], [6.423, 9.984, 16.148], [10.076, 0.002, 23.546], [3.71, 8.754, 23.266], [3.386, 0.002, 25.081], [3.711, 5.253, 23.264], [0.985, 1.75, 23.064], [8.642, 0.0, 25.073], [4.827, 0.002, 23.557], [10.136, 0.06, 21.446], [9.377, 3.574, 19.48], [0.725, 8.759, 20.925], [9.064, 0.196, 19.579], [4.827, 3.504, 23.554], [3.164, 6.941, 17.646], [4.144, 3.516, 19.446], [1.963, 7.342, 20.184], [0.988, 8.747, 23.064], [8.959, 1.751, 23.257], [2.24, 1.751, 24.65], [3.385, 7.002, 25.079], [1.061, 5.44, 20.914], [5.407, 7.658, 16.524], [2.915, 2.232, 20.304], [5.889, 10.41, 13.582], [2.157, 10.359, 15.314], [1.834, 9.772, 16.826], [9.407, 5.959, 15.796], [10.221, 1.724, 16.463], [11.013, 7.137, 17.608], [7.245, 2.516, 12.974], [4.057, 6.341, 14.51], [7.696, 2.352, 15.722], [9.153, 4.063, 13.869], [3.582, 0.089, 18.761], [9.234, 9.922, 12.409], [6.233, 5.057, 15.771], [9.716, 1.614, 13.609], [0.374, 6.009, 13.705], [5.02, 5.04, 14.429], [7.277, -0.338, 20.272]]}, "run_times": ["melt and quench of 2 cells with the learned potential PET-MAD, 64 runs (163 atoms): 2,195 to 5,053 s each on 4 vCPUs (AMD EPYC, Intel Xeon).", "r²SCAN relaxation, 128 runs (163 atoms): 127 to 901 s each on 16 vCPUs (AMD EPYC, Intel Xeon).", "HSE06 single point, 4 runs (163 atoms): 440 to 866 s each on 16 vCPUs (AMD EPYC, Intel Xeon)."]}